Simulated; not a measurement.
{"formula": "CsAgSe4", "space_group": "P2_12_12_1", "property": "relaxed structure and formation energy", "method": {"name": "r²SCAN+rVV10", "program": "dft"}, "notes": ["The hull is built from a list of measured and predicted phases of these elements, in the same method. Most of those were relaxed by a learned potential and then loosely by DFT, which in a few left the potential's cell as it was.", "In our tests the cohesive energies of 22 transition metals missed by 0.4 eV per atom on average, and a compound carries its elements' errors in proportion.", "A label such as Se1 counts that element's sites, in the structure's order.", "The formation energy is relative to bcc Cs, fcc Ag and trigonal Se.", "Our list of phases has no other structure of this formula, so none was compared.", "r²SCAN+rVV10 puts Cu's and Ag's filled d levels too high, so such a compound's gap is typically 0.6 to 1.1 eV too narrow, and can close."], "values": {"formation_energy_eV_per_atom": -0.484, "energy_above_hull_meV_per_atom": 0, "cohesive_energy_eV_per_atom": 2.94, "band_gap_eV": 1.46, "gap_is_direct": false, "least_direct_gap_eV": 1.5, "density_g_per_cm3": 5.14, "volume_Å3_per_atom": 29.99, "magnetic_order": "none", "dimensions_of_bonding": 3, "is_polar": false, "nearest_neighbours_Å": {"Se–Se": 2.36, "Ag–Se": 2.61, "Cs–Se": 3.6}, "neighbours": {"Cs": "11 Se at 3.60 to 4.01 Å and 2 Ag at 3.87 and 3.92 Å [2 more Se at 4.55 to 4.69 Å]", "Ag": "5 Se at 2.61 to 3.18 Å [2 more Se at 3.71 to 3.81 Å]", "Se1": "2 Se at 2.36 and 2.39 Å (102° apart), 1 Ag at 3.18 Å and 2 Cs at 3.64 and 3.81 Å", "Se2": "1 Se at 2.38 Å, 2 Ag at 2.61 and 2.62 Å and 3 Cs (1 at 3.60, 1 at 3.87 and 1 at 4.01 Å)", "Se3": "2 Se at 2.38 and 2.39 Å (104° apart), 1 Ag at 2.85 Å and 3 Cs (1 at 3.63, 1 at 3.76 and 1 at 3.95 Å)", "Se4": "1 Se at 2.36 Å, 1 Ag at 2.62 Å (Se–Se–Ag 96°) and 3 Cs (1 at 3.61, 1 at 3.71 and 1 at 3.77 Å)"}, "shortest_distances_of_other_pairs_Å": {"Ag–Ag": 3.99}, "lowest_mixture_of_other_formulas": [{"formula": "Cs2Se5", "space_group": "P2_12_12_1", "share_of_atoms": 0.538, "formation_energy_eV_per_atom": -0.75, "structure_is_from": "the Materials Project"}, {"formula": "AgSe2", "space_group": "Pa-3", "share_of_atoms": 0.385, "formation_energy_eV_per_atom": -0.088, "structure_is_by_analogy": true}, {"formula": "CsAg3Se2", "space_group": "C2/m", "share_of_atoms": 0.077, "formation_energy_eV_per_atom": -0.534, "structure_is_from": "the Materials Project"}], "energy_above_that_mixture_meV_per_atom": -5}, "measured": ["Measured at an unlisted temperature: a = 5.855 Å, b = 9.090 Å and c = 13.885 Å (Emirdag et al., Journal of Chemical Crystallography, 1998; COD 1509283). The relaxed volume is 2.6% smaller. In the measured cell, the relaxed fractional coordinates put every atom within 0.20 Å of its measured place.", "Measured: band gap 1.63 eV (optical diffuse reflectance).", "Measured: volume 30.79 Å³/atom (diffraction)."], "structure": {"cell": {"a": 5.807, "b": 9.018, "c": 13.744}, "sites": [["Cs", "4a", 0.1573, 0.0571, 0.3334], ["Ag", "4a", 0.0478, 0.1276, 0.0592], ["Se", "4a", 0.1012, 0.5758, 0.9254], ["Se", "4a", 0.1276, 0.6891, 0.612], ["Se", "4a", 0.1431, 0.3617, 0.8242], ["Se", "4a", 0.21, 0.862, 0.0968]], "relaxed_in": "r²SCAN+rVV10", "before_relaxation": {"source": "a measured one from the Crystallography Open Database", "space_group": "P2_12_12_1", "cell": {"a": 5.855, "b": 9.09, "c": 13.885}, "sites": [["Cs", "4a", 0.1534, 0.0788, 0.3336], ["Ag", "4a", 0.0503, 0.1315, 0.0559], ["Se", "4a", 0.0922, 0.5746, 0.923], ["Se", "4a", 0.1257, 0.6899, 0.6129], ["Se", "4a", 0.1369, 0.3633, 0.824], ["Se", "4a", 0.2036, 0.8665, 0.0967]]}}, "notes_on_the_results": {"notes": ["DFT reaches this structure both by itself and after a learned potential has taken the relaxation's first steps. No distortion of lower symmetry was looked for, except any that an order of spins or orbitals brings, so the crystal may be unstable against one.", "Through its 5 Se, Ag shares corners with 2 Ag (Ag–Se–Ag 99°). That count leaves out Cs.", "The relaxed crystal is itself among the listed phases, one from the Materials Project, and the Materials Project or the COD lists a sample in its space group.", "No moments survive from a start with parallel spins.", "The band gap is indirect, from the zone-boundary point k = (0.5, 0.5, 0) to a point near k = (0.45, 0, 0). The least direct gap lies at a point near k = (0.45, 0, 0). Here k is in the reciprocal axes of the conventional cell."], "on_the_method": {"known_error": "On compounds with a large volume per atom in our tests, it missed measured formation enthalpies by 0.06 eV per atom and volumes by 1.7% on average. Its competing phases and elements may have used any of our builds. Put on one zero, their energies agreed within 0.13 meV per atom in nine of ten, but about one magnetic run in fifty ended in another state."}}, "run_times": {"relaxation_and_ground_state": ["r²SCAN+rVV10 single point, 2 runs (24 atoms, 12 k-points, spin-polarised): 46 to 47 s each on 4 vCPUs (AMD EPYC).", "r²SCAN+rVV10 single point (24 atoms, 60 k-points): 19 s on 16 vCPUs (AMD EPYC).", "r²SCAN+rVV10 relaxation, 2 runs (24 atoms, 12 k-points): 23 s (6 steps) and 27 s (9 steps) on 16 vCPUs (AMD EPYC).", "r²SCAN+rVV10 single point with band energies, 3 runs (24 atoms, 12 k-points): from 37 s (bands at 30 k-points) to 60 s (bands at 82 k-points) on 16 vCPUs (AMD EPYC), summing to 2.5 min.", "Together these used 65 vCPU-minutes."]}}